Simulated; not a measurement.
{"formula": "Na4InIr3S8", "space_group": "R-3m", "property": "electric field gradients and quadrupole couplings", "method": {"name": "r²SCAN", "program": "dft", "known_error": "These runs use's own PAW data, which differ from the ground state's."}, "notes": ["The gradients are for atoms at rest. Vzz is the tensor's principal value of largest size. A coupling is the size of eQVzz/h, for the isotope's tabulated quadrupole moment Q (Stone, IAEA, INDC(NDS)-0833, 2021). A site's number counts its element's sites in the structure's order.", "Spin–orbit coupling is left out, which can move the gradients at and beside In and Ir. In our tests it moved some heavy elements' by next to nothing, and Bi's in Bi₂Se₃ by over half.", "The remaining notes are on the crystal's structure and ground state.", "The gap in r²SCAN is typically 20 to 30% too narrow, by our tests."], "structure": {"cell": {"a": 7.369, "c": 18.944}, "sites": [["Na", "3a", 0, 0, 0], ["Na", "9e", 0.5, 0, 0], ["In", "3b", 0, 0, 0.5], ["Ir", "9d", 0.5, 0, 0.5], ["S", "6c", 0, 0, 0.2278], ["S", "18h", 0.1556, 0.8444, 0.1002]], "relaxed_in": "r²SCAN", "starting_structure": "a calculated one from the Alexandria database"}, "values": {"sites": {"Na1": {"Vzz_1e21_V_per_m2": -0.46, "asymmetry": 0.0, "isotope": "23Na", "quadrupole_coupling_size_MHz": 1.16, "highest_NQR_line_MHz": 0.582}, "Na2": {"Vzz_1e21_V_per_m2": 0.145, "asymmetry": 0.01, "isotope": "23Na", "quadrupole_coupling_size_MHz": 0.366, "highest_NQR_line_MHz": 0.183}, "In": {"Vzz_1e21_V_per_m2": 6.24, "asymmetry": 0.0, "isotope": "115In", "quadrupole_coupling_size_MHz": 116, "highest_NQR_line_MHz": 19.4}, "Ir": {"Vzz_1e21_V_per_m2": 10.3, "asymmetry": 0.15, "Vzz_axis": "at 72° to its shortest bond (to S)", "isotope": "191Ir", "quadrupole_coupling_size_MHz": 202, "highest_NQR_line_MHz": 101}, "S1": {"Vzz_1e21_V_per_m2": -5.85, "asymmetry": 0.0, "isotope": "33S", "quadrupole_coupling_size_MHz": 9.82, "highest_NQR_line_MHz": 4.91}, "S2": {"Vzz_1e21_V_per_m2": -7.91, "asymmetry": 0.5, "isotope": "33S", "quadrupole_coupling_size_MHz": 13.3, "highest_NQR_line_MHz": 6.91}}}, "ground_state": {"method": "r²SCAN", "program": "dft", "energy_above_hull_meV_per_atom": 28, "magnetic_order": "none"}, "notes_on_the_results": {"notes": ["Among the atoms of Ir, Vzz lies along 3 different directions.", "By Löwdin's projections in the DFT code, Ir's d orbitals hold 7.84 electrons, and dxy + dx²−y² − (dxz + dyz)/2 − dz² is −0.05, with z along the axis of Vzz. These counts move charge from anions to cations, so they compare only between sites with like neighbours, and to about 0.03 electron. A positive imbalance makes Vzz more positive, but uneven p orbitals, which aren't counted, often outweigh it.", "The gradient at Ir is less sure than the known error says."]}, "run_times": {"this_property": ["r²SCAN single point with electric field gradients (16 atoms, 5×5×5 k-mesh): 29 s on 4 vCPUs (Intel Xeon).", "r²SCAN single point (16 atoms, 5×5×5 k-mesh): 22 s on 4 vCPUs (Intel Xeon).", "Together these used 3.4 vCPU-minutes."]}}